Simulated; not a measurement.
{"formula": "MnCo2Ga3", "space_group": "P4/mmm", "property": "surface energy and work function", "of": {"face": "(1 0 0)", "termination": "half a plane of MnCo2, with 3 Ga at 1.40 Å beneath it as cut"}, "method": {"name": "r²SCAN on a slab", "program": "dft", "known_error": "In our r²SCAN tests on four faces of Fe and Ni, work functions were 0.25 to 1.0 eV too low, and Fe's mean surface energy matched measurement; other magnets' are untested."}, "notes": ["The slab was started in the crystal's magnetic order, and no other was tried at the face.", "The surface stress is rough: in our test on one face of a metal, it went from 0.8 to 1.9 N/m with the mesh and the thickness.", "The moments are sizes, for each element's outermost atoms, however deep those lie. Each is within a sphere whose radius is about 0.4 of its atom's shortest bond, so a change in that bond at the face changes the value by that alone.", "The cut leaves half of one plane on each side, and a face that ends in a whole plane can have very different values.", "The slab is bare and stoichiometric. A learned potential (PET-OMat) chose its cut and starting positions, from which r²SCAN relaxed it. A reconstruction may have been missed, and no other thickness was tried.", "The remaining notes are on the crystal's structure and ground state.", "r²SCAN puts the magnetic metals Cr, Fe and Co too low in energy beside many of their compounds, so one that has been made can seem unstable, most of all where that element is among its competing phases.", "r²SCAN can give a metal moments that are too large, or that the real one lacks, and can choose the wrong order."], "structure": {"cell": {"a": 2.803, "c": 9.469}, "sites": [["Mn", "1a", 0, 0, 0], ["Co", "2g", 0, 0, 0.346], ["Ga", "1d", 0.5, 0.5, 0.5], ["Ga", "2h", 0.5, 0.5, 0.1894]], "relaxed_in": "r²SCAN", "starting_structure": "a calculated one from the Alexandria database", "slab": {"atoms": 48, "thickness_A": 11.2, "surface_cell": {"a": 2.8, "b": 18.94, "gamma": 90.0}}}, "values": {"surface_energy_J_per_m2": 1.79, "work_function_eV": 4.17, "tensile_surface_stress_averaged_over_directions_N_per_m": 0.6, "outer_atoms_move_out_from_slab_middle_A": {"Mn": -0.1, "Co": -0.4}, "moment_within_spheres_of_topmost_atoms_μB": {"Mn": 3.87, "Co": 1.69}, "their_moment_within_spheres_in_the_crystal_μB": {"Mn": 3.33, "Co": 0.59}}, "ground_state": {"method": "r²SCAN", "program": "dft", "energy_above_hull_meV_per_atom": 51, "magnetic_order": "antiferromagnetic"}, "notes_on_the_results": {"notes": ["The cut breaks 30.1 Co–Ga (2.46 to 2.48 Å), 15.1 Mn–Ga (2.67 Å), 11.3 Ga–Ga (2.80 Å), 7.5 Co–Co (2.80 Å) and 3.8 Mn–Mn (2.80 Å) bonds per nm², for the two new faces together."]}, "run_times": {"this_property": ["The learned potential PET-OMat, first guess at the structure, which DFT may not use (12 atoms): 10 s on 4 vCPUs (AMD EPYC).", "The learned potential PET-OMat, screening and relaxations of candidate slabs, 3 runs (at most 96 atoms): from 37 s (1 face) to 2.7 min (11 faces) on 16 vCPUs, summing to 5.4 min.", "r²SCAN relaxation in a fixed cell, 2 runs (spin-polarised, cell with vacuum): 6 s (24 atoms, 91 k-points, 4 steps) and 16 s (60 atoms, 26 k-points, 9 steps) on one H100 GPU.", "r²SCAN relaxation in a fixed cell (12 atoms, 169 k-points, spin-polarised, cell with vacuum, 4 steps): 93 s on 4 vCPUs (Intel Xeon Platinum 8488C).", "r²SCAN relaxation in a fixed cell (48 atoms, 26 k-points, spin-polarised, cell with vacuum, 9 steps): 6.2 min on 16 vCPUs (Intel Xeon).", "r²SCAN single point, 5 runs (spin-polarised): from 30 s (12 atoms, 1,440 k-points) to 4.3 min (60 atoms, 60 k-points, cell with vacuum) on 16 vCPUs, summing to 12 min.", "r²SCAN single point, 3 runs (spin-polarised): from 76 s (12 atoms, 1,600 k-points) to 6.0 min (24 atoms, 200 k-points, cell with vacuum) on 4 vCPUs (Intel Xeon 6975P-C), summing to 9.2 min.", "Together these used 6.9 vCPU-hours and 22 s of an H100.", "These runs were for 4 cuts of its faces together."]}}